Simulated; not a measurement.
{"formula": "Mg12InGa3", "space_group": "P4/mmm", "property": "Bader charges", "method": {"name": "r²SCAN, with Bader's analysis of the density", "program": "our DFT code", "known_error": "In our tests on over 100 crystals, our DFT code's and VASP's mean charges of an element differed by 0.01 e in the median, and by about 0.3 e at most, in perchlorates, where our DFT code's match a calculation with all the electrons."}, "notes": ["Sites are numbered by element in the order of the structure's list, and are given only where an element's atoms differ by 0.05 e or more.", "A Bader charge is not an oxidation state: in a salt it's usually smaller, and in an alloy it also counts how the atoms share the space.", "Our own script averages the atoms' charges, and gives any maximum of the density on a bond between two like atoms of a non-metal or metalloid to those atoms.", "Electrons between the atoms, as in an electride, count as an atom's unless the density has a maximum there."], "structure": {"cell": {"a": 4.355, "c": 17.389}, "sites": [["Mg", "1a", 0, 0, 0], ["Mg", "1b", 0, 0, 0.5], ["Mg", "2g", 0, 0, 0.2544], ["Mg", "4i", 0, 0.5, 0.1317], ["Mg", "4i", 0, 0.5, 0.3772], ["In", "1c", 0.5, 0.5, 0], ["Ga", "1d", 0.5, 0.5, 0.5], ["Ga", "2h", 0.5, 0.5, 0.2538]], "relaxed_in": "r²SCAN", "starting_structure": "a calculated one from the Alexandria database"}, "values": {"mean_charges_e": {"Mg": 1.16, "In": -3.22, "Ga": -3.58}, "charges_of_unlike_sites_e": {"Mg1": 1.23, "Mg2": 1.09, "Mg3": 1.06, "Mg4": 1.18, "Mg5": 1.19, "Ga1": -3.5, "Ga2": -3.61}, "mean_basin_volumes_Å3": {"Mg": 10.2, "In": 53.1, "Ga": 51.4}}, "ground_state": {"method": "r²SCAN", "program": "our DFT code", "energy_above_hull_meV_per_atom": 35, "magnetic_order": "none"}, "run_times": {"this_property": ["Our DFT code, r²SCAN single point with Bader charges (16 atoms, 676 k-points): 24 s on 16 vCPUs (Intel Xeon)."]}}